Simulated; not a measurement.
{"formula": "AlAtBr6", "space_group": "P2_1", "property": "electric field gradients and quadrupole couplings", "method": {"name": "r²SCAN+rVV10", "program": "dft", "known_error": "In our tests on 74 crystals, 83 quadrupole couplings of various elements lay typically 10% from the measured ones, and within 25% four times in five, though small ones can be far off."}, "notes": ["The gradients are for atoms at rest. Vzz is the tensor's principal value of largest size. A coupling is the size of eQVzz/h, for the isotope's tabulated quadrupole moment Q (Stone, IAEA, INDC(NDS)-0833, 2021). A site's number counts its element's sites in the structure's order.", "Spin–orbit coupling is left out, which can move the gradients at and beside At. In our tests it moved some heavy elements' by next to nothing, and Bi's in Bi₂Se₃ by over half.", "We haven't compared a gradient at At with measurement, so the known error doesn't cover it.", "The remaining notes are on the crystal's structure and ground state.", "Nearly all the compounds of At from which the hull is built are copies of like elements' compounds, so a missing competing phase is likelier than usual.", "Spin–orbit coupling, left out unless a result names it, is strong in At. In our r²SCAN tests it raised four astatides' formation energies by 0.2 eV per At atom, lowered KAtF₄'s by as much, and narrowed the astatides' gaps by up to 0.9 eV.", "The gap of a halide in r²SCAN+rVV10 is typically 25 to 35% too narrow, by our tests.", "With spin–orbit coupling a gap in r²SCAN+rVV10 is usually too narrow, so it needn't be nearer the real one than the gap without."], "structure": {"cell": {"a": 6.382, "b": 11.591, "c": 7.437, "beta": 97.4}, "sites": [["Al", "2a", 0.0889, 0, 0.0201], ["At", "2a", 0.5208, 0.8453, 0.6969], ["Br", "2a", 0.1903, 0.1292, 0.8185], ["Br", "2a", 0.198, 0.8116, 0.9553], ["Br", "2a", 0.205, 0.0418, 0.3155], ["Br", "2a", 0.1741, 0.397, 0.4913], ["Br", "2a", 0.306, 0.7103, 0.4612], ["Br", "2a", 0.2829, 0.4925, -0.0071]], "relaxed_in": "r²SCAN+rVV10", "starting_structure": "a guess, made by putting other elements into another crystal's structure, with its cell estimated from like compounds, by learned potentials and a fit to DFT's volumes"}, "values": {"sites": {"Al": {"Vzz_1e21_V_per_m2": -1.68, "asymmetry": 0.73, "isotope": "27Al", "quadrupole_coupling_size_MHz": 5.97, "highest_NQR_line_MHz": 1.65}, "At": {"Vzz_1e21_V_per_m2": -357, "asymmetry": 0.07}, "Br1": {"Vzz_1e21_V_per_m2": 29.3, "asymmetry": 0.06, "Vzz_axis": "towards a neighbouring Al", "isotope": "79Br", "quadrupole_coupling_size_MHz": 219, "highest_NQR_line_MHz": 109}, "Br2": {"Vzz_1e21_V_per_m2": -26.5, "asymmetry": 0.69, "Vzz_axis": "at 90° to its shortest bond (to Al)", "isotope": "79Br", "quadrupole_coupling_size_MHz": 198, "highest_NQR_line_MHz": 107}, "Br3": {"Vzz_1e21_V_per_m2": 27.5, "asymmetry": 0.19, "Vzz_axis": "towards a neighbouring Al", "isotope": "79Br", "quadrupole_coupling_size_MHz": 206, "highest_NQR_line_MHz": 103}, "Br4": {"Vzz_1e21_V_per_m2": 74.2, "asymmetry": 0.19, "Vzz_axis": "towards a neighbouring At", "isotope": "79Br", "quadrupole_coupling_size_MHz": 554, "highest_NQR_line_MHz": 278}, "Br5": {"Vzz_1e21_V_per_m2": 73.9, "asymmetry": 0.18, "Vzz_axis": "towards a neighbouring At", "isotope": "79Br", "quadrupole_coupling_size_MHz": 552, "highest_NQR_line_MHz": 277}, "Br6": {"Vzz_1e21_V_per_m2": -27.1, "asymmetry": 0.75, "Vzz_axis": "at 90° to its shortest bond (to Al)", "isotope": "79Br", "quadrupole_coupling_size_MHz": 202, "highest_NQR_line_MHz": 110}}}, "ground_state": {"method": "r²SCAN+rVV10", "program": "dft", "energy_above_hull_meV_per_atom": 0, "magnetic_order": "none"}, "notes_on_the_results": {"notes": ["By Löwdin's projections, Br1's p orbital along the axis of Vzz holds 1.62 electrons, and the two across it 1.89 each on average; Br4's p orbital along the axis of Vzz holds 1.30 electrons, and the two across it 1.95 each on average; Br5's p orbital along the axis of Vzz holds 1.30 electrons, and the two across it 1.95 each on average. These counts move charge from anions to cations, so they compare only between sites with like neighbours, and to about 0.03 electron. In our tests such counts followed large changes of a gradient, but not always those of about 10%."]}, "run_times": {"this_property": ["r²SCAN+rVV10 single point with electric field gradients (16 atoms, 84 k-points): 24 s on 16 vCPUs (Intel Xeon).", "r²SCAN+rVV10 single point (16 atoms, 84 k-points): 37 s on 16 vCPUs (Intel Xeon).", "Together these used 16 vCPU-minutes."]}}